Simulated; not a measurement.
{"title": "HBr turning OH into H₂O, on amorphous HfO₂ with 6.7 OH per nm²", "sort": "an anion's removal by an acid", "process": "chemical etching, by neutral molecules or atoms in a vacuum, with no ions, light or solvent", "equation": "*Hf + *OH + HBr(g) → *Hf–Br + H₂O(g)", "notation": "A star marks an atom that is bound to the rest of the solid, a dot a dangling bond, and (g) one molecule or atom in the gas.", "surface": "amorphous HfO₂ with 6.7 OH per nm².", "molecules": ["HBr, hydrogen bromide"], "series": [{"series": "A molecule parts over two of the surface's atoms (the proton's relay: none; the surface: amorphous HfO₂ with 6.7 OH per nm²; the atoms to which its halves are drawn: Hf and OH)", "what_changes": "the etchant", "here": "HBr"}, {"series": "A molecule parts over two of the surface's atoms (the etchant: HBr; the proton's relay: none; the atoms to which its halves are drawn: a cation and OH)", "what_changes": "the surface and its site", "here": "amorphous HfO₂ with 6.7 OH per nm²; Hf and OH"}], "method": {"slab": "The slab was cut from a glass that the learned potential PET-MAD-S 1.6 quenched from the melt, and that r²SCAN+rVV10 relaxed to zero stress. Its lower part is held, and carries three split water molecules. That potential placed the water, and annealed the slab, and r²SCAN+rVV10 then chose among several forms. For this record DFT relaxed all but the 49 held atoms of the slab's 105 (Hf₂₈H₁₄O₆₃), in a periodic cell of 11.05 by 10.82 Å at 92° (1.19 nm²) that is 27.5 Å high.", "dft": "Plane-wave PAW DFT, with a cutoff of 540 eV (around which the plane waves fade out), the Γ point alone, Gaussian smearing of 0.01 eV and a dipole correction. Each gas is one molecule in a box, at the same cutoff. Structures were converged on r²SCAN+rVV10's own forces, to 0.03 eV/Å unless a doubt says otherwise, by our optimiser, in which a learned potential only chooses the next point. Each energy is then a single point with a search for lower electronic states, magnetic ones included. The values in HSE06-D3(BJ), rev-vdW-DF2, RPBE and ωB97M-V are such single points on r²SCAN+rVV10's structures, and not those methods' own minima or saddles. RPBE has no dispersion term, so can put a state that dispersion binds, as it does a large adsorbed molecule, far too high.", "search": "Paths were searched with the potential PET-MAD (PET-MAD-S 1.6, learned from r²SCAN without spin), with D3(BJ) added. From 16 choices of reacting atoms it relaxed 165 poses with the bonds half made, tried to climb from 27 of them to saddles, and drove the bonds from 16 other starts, and found 10 paths, repeats included. The choices were of these sorts: over two bonded atoms; over two atoms that aren't bonded. One of the lowest paths was then tried in DFT. A lower path, or another reaction altogether, may exist. Any barrier between the gas and the path's start wasn't searched for in DFT. Beside those counts, a second search from 40 new starts, with another learned potential, offered DFT two further paths. The lowest product was also sought by a second search, from new starts.", "zero_point_terms": "They are harmonic, from the vibrations of 11 atoms at and around the reacting bonds, with all the others held."}, "known_errors": ["This sort of step hasn't been checked against measurements. Where 17 saddles from the same search were set against experiments, mostly for small molecules on silicon and metals, r²SCAN+rVV10's energy from the gas was off by 0.38 eV on average (70% of their mean size), and too low in 16.", "In a random 44 steps with a whole barrier, a harder search from another seed moved that by a mean 0.04 eV (3%), and lowered no highest saddle by over 0.05 eV, but in two it found only a barrier 0.3 or 0.5 eV (5 or 48%) higher. Of eight with a partial or stray path, it lowered one by 1.05 eV (75% of those barriers' mean). Of 11 with no barrier, it gave a saddle in one. ", "Energies are electronic ones, extrapolated to no smearing, with no zero-point, thermal or entropy terms and no spin–orbit coupling. They hold for this slab and coverage, and the slab's size wasn't varied for this case."], "doubts": ["This is one patch of 1.2 nm² of one glass, whose sites differ from each other and from other patches'."], "reacting_bonds": {"mechanism_searched": "The molecule's Br goes to Hf. Its H goes to OH, which leaves as H₂O.", "site_and_mechanism": "over two bonded atoms", "bonds_to_form": ["Hf71–Br106", "O100–H107"], "bonds_to_break": ["Br106–H107"], "bonds_free_to_break_or_stay": ["O100–Hf71"]}, "outcome": "No barrier was found along this path. DFT followed it downhill to the reacted state. It starts 0.23 eV below the reactants apart, with the gas's nearest atom 2.5 Å from one of the surface's. The gas can also stay whole, as the adsorbed complex, and the barrier from that is unknown. The step's largest rise is from the path's end to the products apart.", "values": [{"quantity": "barrier from the path's start to its end", "definition": "No saddle was found, in r²SCAN+rVV10. The other methods didn't test that.", "eV": {"r²SCAN+rVV10": 0.0}}, {"quantity": "largest rise", "definition": "Each method's own largest rise from one state to a later one, between the reactants and the products, among the states that it calculated. In r²SCAN+rVV10 it's from the path's end to the products apart.", "eV": {"r²SCAN+rVV10": 0.66, "HSE06-D3(BJ)": 0.55, "rev-vdW-DF2": 0.53, "RPBE": 0.0, "ωB97M-V": 0.57}, "agreement": "The slab's 4 methods with dispersion span 0.13 eV, or 20% of r²SCAN+rVV10's value.", "zero_point_term_to_add_eV": {"r²SCAN+rVV10": -0.1}}, {"quantity": "adsorption energy", "definition": "The energy of the adsorbed complex less that of the reactants apart. It's negative where the gas binds, before it reacts. Only places near the reacting sites were searched.", "eV": {"r²SCAN+rVV10": -0.54, "HSE06-D3(BJ)": -0.58, "rev-vdW-DF2": -0.45, "RPBE": 0.07, "ωB97M-V": -0.52}, "agreement": "The slab's 4 methods with dispersion agree on the sign, and span 0.13 eV, or 24% of r²SCAN+rVV10's value. RPBE, without dispersion, has the opposite sign to r²SCAN+rVV10.", "zero_point_term_to_add_eV": {"r²SCAN+rVV10": 0.03}}, {"quantity": "reaction energy", "definition": "The energy of the products apart less that of the reactants apart. It's negative where the step releases energy. The surface after was relaxed from this path's end, and may not be in its lowest form.", "eV": {"r²SCAN+rVV10": -0.63, "HSE06-D3(BJ)": -0.8, "rev-vdW-DF2": -0.54, "RPBE": -0.44, "ωB97M-V": -0.65}, "agreement": "The slab's 4 methods with dispersion agree on the sign, and span 0.26 eV, or 41% of r²SCAN+rVV10's value. RPBE, without dispersion, has the same sign as r²SCAN+rVV10.", "zero_point_term_to_add_eV": {"r²SCAN+rVV10": 0.05}}, {"quantity": "reaction energy to the lowest product found", "definition": "The same equation's energy, to the lowest product of a separate search over sites and conformers, which a learned potential proposed and DFT relaxed. No path to that product was calculated. This case's series take this value. Its route or site: over two bonded atoms. In it Hf55 is bonded to O70, O81, O97, O94, O72, O51 and Br106; Br106 is bonded to Hf55.", "eV": {"r²SCAN+rVV10": -0.74, "HSE06-D3(BJ)": -0.89, "rev-vdW-DF2": -0.67, "RPBE": -0.66, "ωB97M-V": -0.76}, "agreement": "The slab's 4 methods with dispersion agree on the sign, and span 0.22 eV, or 30% of r²SCAN+rVV10's value. RPBE, without dispersion, has the same sign as r²SCAN+rVV10."}, {"quantity": "reaction energy before anything leaves", "definition": "The energy of the path's end less that of the reactants apart.", "eV": {"r²SCAN+rVV10": -1.29, "HSE06-D3(BJ)": -1.35, "rev-vdW-DF2": -1.06, "RPBE": -0.39, "ωB97M-V": -1.21}, "agreement": "The slab's 4 methods with dispersion agree on the sign, and span 0.29 eV, or 22% of r²SCAN+rVV10's value. RPBE, without dispersion, has the same sign as r²SCAN+rVV10.", "zero_point_term_to_add_eV": {"r²SCAN+rVV10": 0.15}}, {"quantity": "desorption energy of what leaves", "definition": "The energy of the products apart less that of the path's end. It includes the surface's relaxation afterwards, and no barrier to it was searched for.", "eV": {"r²SCAN+rVV10": 0.66, "HSE06-D3(BJ)": 0.55, "rev-vdW-DF2": 0.53, "RPBE": -0.05, "ωB97M-V": 0.57}, "agreement": "The slab's 4 methods with dispersion agree on the sign, and span 0.13 eV, or 20% of r²SCAN+rVV10's value. RPBE, without dispersion, has the opposite sign to r²SCAN+rVV10.", "zero_point_term_to_add_eV": {"r²SCAN+rVV10": -0.1}}], "states": {"about": "All of these are r²SCAN+rVV10's, unless a key names another method. An atom's number is its place in the cell, and a bonded neighbour is any atom within about 1.3 times the sum of the covalent radii, which at a saddle can be a mere contact. Energies count from the surface before the step, with any arriving gas far away. Stiff vibrations are the harmonic ones above 1300 cm⁻¹, of the atoms around the reacting bonds alone. A slab's gap and edges are those of the whole thin slab at its k-points, surface states and underside included, so they aren't the material's own. Where a molecule has no bound empty level, its LUMO is a state of its box. The dipole is the whole cell's, and is positive where its positive end is on top.", "in_order": [{"state": "the surface before the step", "is": "a minimum", "lengths_Å": {"O100–Hf71": 2.0}, "stiff_vibrations_per_cm": [1322, 2605, 3675], "bonded_neighbours_Å": {"Hf71": "O100 2.00, O56 2.04, O80 2.06, O70 2.12, O67 2.20, O61 2.25", "O100": "H101 0.97, Hf71 2.00"}, "bader_charges_e": {"Hf71": 2.71, "O100": -1.28}, "gap_eV": {"r²SCAN+rVV10": 4.29, "HSE06-D3(BJ)": 5.31}, "band_edges_from_the_vacuum_eV": {"r²SCAN+rVV10": {"highest_filled": -5.69, "lowest_empty": -1.4}, "HSE06-D3(BJ)": {"highest_filled": -6.39, "lowest_empty": -1.07}}, "dipole_e_Å": 0.45}, {"state": "the arriving gas", "is": "a molecule of HBr", "lengths_Å": {"Br106–H107": 1.42}, "stiff_vibrations_per_cm": [2637], "bonded_neighbours_Å": {"Br106": "H107 1.42", "H107": "Br106 1.42"}, "bader_charges_e": {"Br106": -0.13, "H107": 0.13}, "homo_lumo_gap_eV": {"r²SCAN+rVV10": 6.8, "HSE06-D3(BJ)": 7.31}}, {"state": "the adsorbed complex", "is": "a minimum off the path, the lowest that was found with the gas whole, which may lie at another site", "energy_eV": -0.54, "lengths_Å": {"Br106–H107": 1.45, "H107–O70": 2.02, "H107–Hf71": 3.01}, "stiff_vibrations_per_cm": [1313, 2264, 2577, 3651], "bonded_neighbours_Å": {"O70": "H102 1.03, Hf55 2.08, Hf71 2.16", "Hf71": "O100 1.99, O56 2.03, O80 2.05, O70 2.16, O67 2.20, O61 2.25", "Br106": "H107 1.45", "H107": "Br106 1.45"}, "bader_charges_e": {"O70": -1.33, "Hf71": 2.7, "Br106": -0.26, "H107": 0.23, "sum over the atoms from the gas": -0.02}, "gap_eV": {"r²SCAN+rVV10": 4.3, "HSE06-D3(BJ)": 5.39}, "dipole_e_Å": 0.28}, {"state": "the path's start", "is": "no minimum, but the point from which DFT's free relaxation began, as the potential's search placed it", "energy_eV": -0.23, "lengths_Å": {"Hf71–Br106": 5.37, "O100–H107": 2.46, "Br106–H107": 1.43, "O100–Hf71": 2.01}}, {"state": "the path's end", "is": "a minimum", "energy_eV": -1.29, "lengths_Å": {"Hf71–Br106": 3.0, "O100–H107": 0.97, "Br106–H107": 2.93, "O100–Hf71": 2.27}, "stiff_vibrations_per_cm": [1341, 1696, 2374, 2400, 3742], "bonded_neighbours_Å": {"Hf71": "O80 2.05, O56 2.06, O70 2.07, O61 2.14, O67 2.20, O100 2.27, Br106 3.00", "O100": "H107 0.97, H101 1.04, Hf71 2.27", "Br106": "Hf71 3.00", "H107": "O100 0.97"}, "bader_charges_e": {"Hf71": 2.71, "O100": -1.25, "Br106": -0.76, "H107": 0.6}, "gap_eV": {"r²SCAN+rVV10": 4.28, "HSE06-D3(BJ)": 5.13}, "dipole_e_Å": 0.18, "other_bonds_since_the_reactants": "O51–Hf55 parted"}, {"state": "the surface after the step", "is": "a minimum", "lengths_Å": {"Hf71–Br106": 2.67}, "stiff_vibrations_per_cm": [1344, 2552], "bonded_neighbours_Å": {"Hf71": "O56 2.02, O80 2.04, O70 2.10, O61 2.15, O67 2.18, Br106 2.67", "Br106": "Hf71 2.67"}, "bader_charges_e": {"Hf71": 2.66, "Br106": -0.7}, "gap_eV": {"r²SCAN+rVV10": 4.31, "HSE06-D3(BJ)": 5.41}, "band_edges_from_the_vacuum_eV": {"r²SCAN+rVV10": {"highest_filled": -6.21, "lowest_empty": -1.9}, "HSE06-D3(BJ)": {"highest_filled": -6.91, "lowest_empty": -1.51}}, "dipole_e_Å": 0.13}, {"state": "the leaving gas", "is": "a molecule of H₂O", "lengths_Å": {"O100–H107": 0.96}, "stiff_vibrations_per_cm": [1642, 3812, 3912], "bonded_neighbours_Å": {"O100": "H107 0.96, H101 0.96", "H107": "O100 0.96"}, "bader_charges_e": {"O100": -1.14, "H107": 0.57}, "homo_lumo_gap_eV": {"r²SCAN+rVV10": 7.22, "HSE06-D3(BJ)": 7.97}}]}, "structures": {"about": "Positions in Å of the reacting groups and the atoms that hold them, with the vacuum along +z. The minima and saddles are r²SCAN+rVV10's. The slab is periodic in its plane, so two bonded atoms may be printed a cell apart.", "the path's start": "O56 6.74 6.88 13.47; O61 8.29 4.70 14.81; O67 7.93 8.75 14.87; O70 5.86 5.35 15.82; Hf71 7.46 6.68 15.40; O80 9.49 6.83 15.62; O100 6.88 7.46 17.16; H101 6.21 6.97 17.66; Br106 8.58 7.30 20.62; H107 8.12 7.53 19.29", "the path's end": "O56 6.82 6.85 13.48; O61 8.28 4.76 14.71; O67 7.91 8.73 14.92; O70 5.76 5.55 15.71; Hf71 7.51 6.62 15.41; O80 9.53 6.87 15.60; O100 6.57 7.71 17.17; H101 5.91 7.06 17.65; Br106 8.16 5.03 17.86; H107 7.26 7.82 17.83"}, "run_times": ["search for the step's paths with the learned potential PET-MAD and D3(BJ) (107 atoms): 4,599 s on 16 vCPUs (AMD EPYC).", "starts for a second search with the learned potential PET-MAD and D3(BJ) (107 atoms): 207 s on 8 vCPUs (Intel Xeon).", "searches for saddles and their ends with a learned potential, and not DFT (107 atoms): 62 s on one shared H100.", "single points on a second search's paths with the learned potential PET-MAD and D3(BJ) (107 atoms): 185 s on 4 vCPUs (AMD EPYC).", "r²SCAN+rVV10 relaxation, with the learned potential PET-MAD choosing the steps, 11 runs (104 to 107 atoms): 39 to 291 s each on 16 vCPUs (AMD EPYC, Intel Xeon).", "r²SCAN+rVV10 single point, with a search for lower electronic states, 13 runs (104 to 107 atoms): 77 to 291 s each on 16 vCPUs (AMD EPYC, AMD EPYC 9755, Intel Xeon, Intel Xeon 6975P-C).", "r²SCAN+rVV10 relaxation of a molecule in the DFT code, with the learned potential PET-MAD choosing the steps, 2 runs (2 to 3 atoms): 13 to 22 s each on 8 vCPUs (AMD EPYC).", "r²SCAN+rVV10 single point of a molecule in the DFT code, with a search for lower electronic states, 2 runs (2 to 3 atoms): 16 to 18 s each on 8 vCPUs (AMD EPYC).", "r²SCAN+rVV10 search for saddles and their ends in the DFT code, with the learned potential PET-MAD choosing the steps (107 atoms): 172 s on 16 vCPUs (AMD EPYC).", "search for the lowest product with the learned potential PET-MAD and D3(BJ) (107 atoms): 469 s on 16 vCPUs (AMD EPYC).", "first guesses at the step's saddles with the learned potential PET-MAD and D3(BJ) (107 atoms): 404 s on 16 vCPUs (AMD EPYC).", "relaxations with a learned potential, and not DFT (104 atoms): 32 s on one shared H100.", "checks of the proposed structures with the learned potential PET-MAD and D3(BJ) (107 atoms): 49 s on 8 vCPUs (AMD EPYC).", "relaxations with the learned potential PET-MAD and D3(BJ) (104 atoms): 182 s on 8 vCPUs (AMD EPYC).", "rev-vdW-DF2 single point, with a search for lower electronic states, 2 runs (104 to 105 atoms): 41 to 44 s each on 16 vCPUs (AMD EPYC).", "RPBE single point, with a search for lower electronic states, 2 runs (104 to 105 atoms): 31 to 35 s each on 16 vCPUs (AMD EPYC).", "HSE06-D3(BJ) single point, with a search for lower electronic states, 2 runs (104 to 105 atoms): 18 to 20 s each on one H200.", "ωB97M-V single point, with a search for lower electronic states, 2 runs (104 to 105 atoms): 37 to 42 s each on one H200.", "rev-vdW-DF2 single point of a molecule in the DFT code, with a search for lower electronic states, 2 runs (2 to 3 atoms): 11 s each on 8 vCPUs (AMD EPYC).", "RPBE single point of a molecule in the DFT code, with a search for lower electronic states, 2 runs (2 to 3 atoms): 6 to 9 s each on 8 vCPUs (AMD EPYC).", "HSE06-D3(BJ) single point of a molecule in the DFT code, with a search for lower electronic states, 2 runs (2 to 3 atoms): 13 to 20 s each on 8 vCPUs (AMD EPYC, Intel Xeon).", "ωB97M-V single point of a molecule in the DFT code, with a search for lower electronic states, 2 runs (2 to 3 atoms): 33 to 35 s each on 8 vCPUs (AMD EPYC).", "rev-vdW-DF2 single points on 3 structures in the DFT code, with a search for lower electronic states (107 atoms): 133 s on 16 vCPUs (AMD EPYC).", "RPBE single points on 3 structures in the DFT code, with a search for lower electronic states (107 atoms): 109 s on 16 vCPUs (AMD EPYC).", "HSE06-D3(BJ) single points on 3 structures in the DFT code, with a search for lower electronic states (107 atoms): 65 s on one H100.", "ωB97M-V single points on 3 structures in the DFT code, with a search for lower electronic states (107 atoms): 110 s on one H200.", "r²SCAN+rVV10 force constants by finite differences in the DFT code, 4 runs (104 to 107 atoms): 369 to 747 s each on 16 vCPUs (AMD EPYC).", "r²SCAN+rVV10 force constants by finite differences in the DFT code, 2 runs (2 to 3 atoms): 20 to 74 s each on 8 vCPUs (AMD EPYC, Intel Xeon)."]}